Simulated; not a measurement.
{"formula": "InAsS3", "space_group": "Pnma", "property": "point defect", "of": {"defect": "S vacancy", "site": ["S", "4c", 0.3162, 0.25, 0.2001]}, "method": {"name": "DD-RSH-CAM supercell at one k-point, with the atoms held where r²SCAN+rVV10 left them after a search in PBEsol, and corrected for its size", "program": "VASP 6.6.1, with our DFT code for the band gap and the permittivities, and pydefect 0.10.1 for the correction", "known_error": "Seven anion vacancies' levels were 0.2 eV from measured ones on average."}, "notes": ["The remaining notes are on the crystal's structure and ground state.", "The gap in r²SCAN+rVV10 is typically 20 to 30% too narrow, by our tests."], "caution": "Some of these results are doubtful; see the notes after them.", "values": {"host_band_gap_eV": 1.87, "stable_charges": null, "transition_levels": [{"charges": "+2/0", "above_valence_band_eV": null, "below_conduction_band_eV": null}]}, "structure": {"cell": {"a": 9.501, "b": 3.68, "c": 13.216}, "sites": [["In", "4c", 0.1467, 0.25, 0.0414], ["As", "4c", 0.0479, 0.25, 0.634], ["S", "4c", 0.0011, 0.25, 0.8794], ["S", "4c", 0.1583, 0.25, 0.4807], ["S", "4c", 0.3162, 0.25, 0.2001]], "relaxed_in": "r²SCAN+rVV10", "starting_structure": "a guess, made by putting other elements into another crystal's structure, and relaxing or resizing it with learned potentials"}, "ground_state": {"method": "r²SCAN+rVV10", "program": "our DFT code", "energy_above_hull_meV_per_atom": 43, "magnetic_order": "none"}, "notes_on_the_results": {"notes": ["Charges from +2 to 0 were calculated, in a supercell of 60 atoms whose images lie 9.5 Å apart. There, at one mean-value k-point, away from Γ, VASP relaxed ten defect structures with PBEsol, and then, with r²SCAN+rVV10, the best at each charge that the defect held. A relaxation stops, often at its first step in the second functional, once it is predicted to gain under 4 meV more in the first or 8 meV in the second, and that gain is counted. One that runs out of steps may have up to 50 meV left. The size correction (after Kumagai and Oba) uses a static permittivity of 12 to 30 by axis. Of three sites it is on the one that is lowest at a charge of +2, by 0.15 and 0.27 eV in PBEsol. Its other charges were started only there, and on another site its levels may differ.", "VASP then ran DD-RSH-CAM on two of the defect's structures and on the perfect cell, with the atoms held. Those are the states that were stable in r²SCAN or might become so, and the hybrid hasn't tested any other charge. The valence-band top is the perfect cell's highest level, moved by r²SCAN's step from its k-point to the true top, and the gap of 1.9 eV is DD-RSH-CAM's by our DFT code. DD-RSH-CAM's share of exact exchange falls from 100% at short range to 13% at long range, which is the inverse of the crystal's electronic permittivity, and is half way between at 0.4 Å.", "As the Fermi level rises through the gap, the defect's charge seems to go from +2 to 0. (+2/0) isn't settled: at a charge of +1, the search for a trapped electron found only one that has at most a quarter of its orbital on any one atom, and whose depth this method can't give. Whatever that state's energy, the charges +2 and 0 cross 1.20 eV above the valence-band top and 0.67 eV below the conduction-band bottom. The charge of 0 may not be stable at all, since the state at a charge of +1 may lie lower. No negative state was found to be stable in the gap.", "Counting from the valence-band top, the study from r²SCAN+rVV10's energies, in HSE06's gap of 1.7 eV, has (+2/0) unsettled at 1.08 eV. Not all of that study's levels are settled.", "At a charge of +2, its 2 nearest As (at first 2.41 Å away) move about 0.6 Å outwards, and its nearest In (at first 2.64 Å away) moves about 0.05 Å outwards. At a charge of 0, its 2 nearest As (at first 2.41 Å away) move by up to 0.7 Å outwards and 0.3 Å inwards, and its nearest In (at first 2.64 Å away) moves about 0.5 Å inwards.", "No run was made at a negative charge, since the search stops where PBEsol shows no level of the defect's own for more electrons, so such a state isn't ruled out.", "The remaining notes are on the crystal's structure and ground state.", "An estimate puts this formula's other structure higher. It rests on a stored DFT result in our DFT code's r²SCAN, shifted by a fit to the scale of our DFT code's r²SCAN+rVV10. Only the shift depends on a structure that a learned potential relaxed."]}, "run_times": {"this_property": ["Our DFT code, r²SCAN DFPT permittivity and Born charges with their ground state (20 atoms, 60 k-points, further k-points of its own for the field's response): 2.1 min on 16 vCPUs (AMD EPYC).", "Our DFT code, RPA@r²SCAN dielectric matrix at one q-point with its ground state (20 atoms, 3 k-points, 1,928 empty bands, 150 eV screening cutoff): 1.9 min on 16 vCPUs (Intel Xeon).", "Our DFT code, DD-RSH-CAM single point (20 atoms, 32 k-points): 93 s on 32 vCPUs (AMD EPYC).", "Our DFT code, DD-RSH-CAM's screened stand-in single point with band energies (20 atoms, 32 k-points, bands at 4 k-points): 1.7 min on 32 vCPUs (AMD EPYC).", "Our DFT code, r²SCAN single point, 2 runs (20 atoms): 17 s (20 k-points) and 25 s (84 k-points) on 4 vCPUs (AMD EPYC).", "Our DFT code, r²SCAN single point with band energies (20 atoms, 20 k-points, bands at 68 k-points): 10 s on 16 vCPUs (AMD EPYC).", "Our DFT code, r²SCAN single point with band energies, 3 runs (20 atoms, 20 k-points): from 14 s (bands at 7 k-points) to 28 s (bands at 18 k-points) on 4 vCPUs (AMD EPYC), summing to 58 s.", "Our DFT code, HSE06 single point with band energies (20 atoms, 32 k-points, bands at 3 k-points): 3.2 min on 32 vCPUs (Intel Xeon).", "Our DFT code, r²SCAN single point with band energies (20 atoms, 48 k-points, bands at 4 k-points): 23 s on 4 vCPUs (Intel Xeon).", "Our DFT code, r²SCAN DFPT Γ-point phonons, permittivity and Born charges with their ground state (20 atoms, 60 k-points, further k-points of its own for the field's response): 4.6 min on 16 vCPUs (Intel Xeon).", "pydefect, finite-size charge corrections, 13 runs: 2 to 4 s each on 4 vCPUs, summing to 36 s.", "Its runs, timed or not, include those on the perfect crystal, and the semilocal search for the defect's structures."]}}